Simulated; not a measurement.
{"formula": "VSF3", "space_group": "P2_1/c", "property": "band gap and magnetic moments under pressure", "method": {"name": "r²SCAN+U (U = 1 eV on V), from cells of slightly less and more volume with the shape and atoms relaxed, at 0 K", "program": "dft", "known_error": "In our tests of r²SCAN on nine mostly stiff crystals without moments, the gap's dE/d ln V was on average 1.0 eV from the measured one and its dE/dP 7 meV per GPa, though a soft crystal's error per GPa can be many times that, and those tests say nothing of a magnet's slopes."}, "notes": ["The remaining notes are on the crystal's structure and ground state.", "In our tests on five chlorides and bromides, the gap in r²SCAN with a U was up to 1.5 eV too narrow. We have tested no fluoride, whose gap may be several eV too narrow.", "r²SCAN+U can choose the wrong magnetic order, or give one to a crystal that really has none."], "caution": "The crystal's structure or ground state is in some doubt; see the notes after the results.", "values": {"gap_slope_with_pressure_meV_per_GPa": 39.1, "gap_slope_with_log_volume_eV": -1.71, "least_direct_gap_slope_with_log_volume_eV": -1.98, "log_moment_slope_with_log_volume": 0.02, "hydrostatic_bulk_modulus_GPa": 43.8}, "structure": {"cell": {"a": 6.024, "b": 5.173, "c": 9.86, "beta": 105.87}, "sites": [["V", "4e", 0.1365, 0.1208, 0.393], ["S", "4e", 0.4147, 0.077, 0.0576], ["F", "4e", 0.0645, 0.1033, 0.7629], ["F", "4e", 0.1306, 0.6713, 0.0269], ["F", "4e", 0.3846, -0.0065, 0.3477]], "relaxed_in": "r²SCAN+U (U = 1 eV on V)", "starting_structure": "a calculated one from the Open Quantum Materials Database"}, "ground_state": {"method": "r²SCAN+U", "program": "dft", "energy_above_hull_meV_per_atom": 275, "band_gap_eV": 1.02, "magnetic_order": "antiferromagnetic"}, "notes_on_the_results": {"notes": ["With 2% less and more volume (steps of 0.02 in ln V), and the shape and atoms relaxed, in the same magnetic order, the pressure changes by +0.93 and −0.82 GPa, which is a bulk modulus of 43.8 GPa. Each 1% of volume changes a by 0.36%, b by 0.30% and c by 0.34%, and the angles too.", "The r²SCAN+U gap changes by +33 meV when squeezed and by −36 meV when stretched, so dE/d ln V is −1.71 eV and dE/dP is 39.1 meV per GPa.", "The least direct gap changes by +39 meV when squeezed and by −40 meV when stretched, so its dE/d ln V is −1.98 eV and its dE/dP is 45.2 meV per GPa.", "The integral of the spin density's size, which is 0.43 μB per atom, changes by −0.04% when squeezed and by +0.04% when stretched, so d ln m/d ln V is 0.02.", "The remaining notes are on the crystal's structure and ground state.", "The crystal's relaxation moved far from the starting structure."]}, "run_times": {"this_property": ["r²SCAN+U relaxation in a fixed cell, 9 runs (20 atoms, 120 k-points, spin-polarised): from 31 s (2 steps) to 3.0 min (6 steps) on 16 vCPUs, summing to 14 min.", "r²SCAN+U single point with band energies, 3 runs (20 atoms, 120 k-points, bands at 62 k-points, spin-polarised): 31 to 43 s each on 16 vCPUs, summing to 1.9 min.", "Together these used 4.3 vCPU-hours."]}}